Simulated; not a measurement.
{"title": "Sb(CH₃)₃(g) → Sb(CH₃)₂* + CH₃*, at whichever two nearby dimer atoms give the lowest path (bare Ge and bare Ge) on Ge(001)-2×1", "sort": "dissociative adsorption", "process": "epitaxy on Ge from the vapour, or its doping, pretreatment or contamination", "equation": "Sb(CH₃)₃(g) → Sb(CH₃)₂* + CH₃*", "surface": "Ge(001)-2×1: rows of dimers, eight to a cell. It is clean. The site is whichever two nearby dimer atoms give the lowest path (Ge and Ge), which are bare. In the equation, * marks a group on the surface.", "molecules": ["trimethylantimony"], "series": [{"series": "dissociative adsorption, as the reaction changes (crystal: Ge; face: (001)-2×1; cover of the other sites: none; at whichever two nearby dimer atoms give the lowest path (bare Ge and bare Ge))", "what_changes": "the reaction", "here": "Sb(CH₃)₃(g) → Sb(CH₃)₂* + CH₃*"}, {"series": "dissociative adsorption, as the crystal changes (reaction: Sb(CH₃)₃(g) → Sb(CH₃)₂* + CH₃*; face: (001)-2×1; cover of the other sites: none; site: whichever two nearby dimer atoms give the lowest path)", "what_changes": "the crystal", "here": "Ge, at whichever two nearby dimer atoms give the lowest path (bare Ge and bare Ge)"}], "method": {"slab": "The slab has 7 atomic layers, and was built at the bulk's r²SCAN+rVV10 lattice constants. Its lowest two layers are held, as is the underside's ending of H. The top's reconstruction and cover were chosen, and weren't tested against others. For this record DFT relaxed all but the 64 held atoms of the slab's 144 (Ge₁₁₂H₃₂), in a periodic cell of 16.00 by 16.00 Å at 90° (2.56 nm²) that is 27.5 Å high.", "dft": "Plane-wave PAW DFT in our DFT code, with a cutoff of 510 eV (around which the plane waves fade out), the single k-point (0.25, 0.25), Gaussian smearing of 0.02 eV and a dipole correction. Each gas is one molecule in a box, at the same cutoff. Structures were converged on r²SCAN+rVV10's own forces, to 0.03 eV/Å unless a doubt says otherwise, by our optimiser, in which a learned potential only chooses the next point. Each energy is then a single point with a search for lower electronic states, magnetic ones included. The values in HSE06-D3(BJ), rev-vdW-DF2 and RPBE are such single points on r²SCAN+rVV10's structures, and not those methods' own minima or saddles. RPBE has no dispersion term, so can put a state that dispersion binds, as it does a large adsorbed molecule, far too high.", "search": "Paths were searched with the potential PET-MAD (PET-MAD-S 1.6, learned from r²SCAN without spin), with D3(BJ) added. From 10 choices of reacting atoms it relaxed 144 poses with the bonds half made, tried to climb from 20 of them to saddles, and drove the bonds from 10 other starts, and found 16 paths, repeats included. The choices were of these sorts: the two halves go to the two atoms of one dimer; the two halves go to neighbouring atoms of two dimers in one row; the two halves go to facing atoms of two dimer rows; the two halves go to opposite ends of two neighbouring dimers. 4 of the lowest paths were then tried in DFT. The record gives one that runs downhill from the gas if there is one, and otherwise the lowest, preferring those without side reactions. Each saddle has a negative curvature in DFT, and was followed down on both sides. A lower path, or another reaction altogether, may exist. Any barrier between the gas and the path's start wasn't searched for in DFT.", "zero_point_terms": "They are harmonic, from the vibrations of 15 atoms at and around the reacting bonds, with all the others held. Each is for r²SCAN+rVV10's own states, and needn't suit a method whose value is between others. None is given for a value whose free molecule isn't wholly among those atoms.", "warnings": "The optimiser's points go through the program's interface for dynamics, which can warn of a trajectory's energy whenever the search jumps to an unrelated structure. A real change of electronic state at a given structure shows against its single point, and is then listed as a doubt."}, "known_errors": ["This sort of step missed our check against measurements. Against 3 measured activation energies of hydrides' and HCl's sticking on Si(001) and Ge(001), with zero-point terms added and the lowest of our mechanisms for each, r²SCAN+rVV10 was off by 0.33 eV on average (98% of their mean size), and too low in each. On the same structures the error was 0.26 eV (77%) in HSE06-D3(BJ), 0.21 eV (62%) in rev-vdW-DF2, 0.19 eV (57%) in RPBE. An apparent activation energy of sticking is only a rough measure of the saddle's energy from the gas.", "In 94 random steps of this kind, a second search with two to four times the tries found a path more than 0.1 eV lower, or one with no barrier, in 6, where barriers averaged 1.0 eV. Six slower ones hadn't ended, and neither search can find a mechanism that wasn't among its routes.", "On our structures, mostly of non-metals, VASP's single points repeated 133 of r²SCAN+rVV10's barriers to 0.008 eV on average (1% of their mean size), and 159 reaction energies to 0.012 eV (1%). A finer k-mesh moved such values by under 0.01 eV on average (under 1%), and by 0.17 eV at most.", "Energies are electronic ones, extrapolated to no smearing, with no zero-point, thermal or entropy terms and no spin–orbit coupling. They hold for this slab and coverage, and the slab's size wasn't varied for this case."], "reacting_bonds": {"site_and_mechanism": "the two halves go to facing atoms of two dimer rows", "bonds_to_form": ["Sb145–Ge10", "C146–Ge11"], "bonds_to_break": ["Sb145–C146"]}, "outcome": "One saddle was found on the path.", "values": [{"quantity": "barrier", "definition": "The energy of the saddle less that of the path's start.", "eV": {"r²SCAN+rVV10": 1.15, "HSE06-D3(BJ)": 1.2, "rev-vdW-DF2": 1.01, "RPBE": 1.31}, "agreement": "The slab's 3 methods with dispersion span 0.19 eV, or 17% of r²SCAN+rVV10's value.", "zero_point_term_to_add_eV": {"r²SCAN+rVV10": -0.04}}, {"quantity": "saddle's energy from the gas", "definition": "The energy of the saddle less that of the reactants apart. It's negative where the saddle lies below the gas's level.", "eV": {"r²SCAN+rVV10": -0.35, "HSE06-D3(BJ)": -0.55, "rev-vdW-DF2": -0.18, "RPBE": 0.84}, "agreement": "The slab's 3 methods with dispersion agree on the sign, and span 0.37 eV, or 106% of r²SCAN+rVV10's value. RPBE, without dispersion, has the opposite sign to r²SCAN+rVV10."}, {"quantity": "reverse barrier", "definition": "The energy of the saddle less that of the path's end.", "eV": {"r²SCAN+rVV10": 1.45, "HSE06-D3(BJ)": 1.37, "rev-vdW-DF2": 1.26, "RPBE": 1.54}, "agreement": "The slab's 3 methods with dispersion span 0.19 eV, or 13% of r²SCAN+rVV10's value.", "zero_point_term_to_add_eV": {"r²SCAN+rVV10": -0.04}}, {"quantity": "adsorption energy", "definition": "The energy of the path's start less that of the reactants apart. It's negative where the gas binds, before it reacts. Only places near the reacting sites were searched.", "eV": {"r²SCAN+rVV10": -1.5, "HSE06-D3(BJ)": -1.74, "rev-vdW-DF2": -1.2, "RPBE": -0.46}, "agreement": "The slab's 3 methods with dispersion agree on the sign, and span 0.54 eV, or 36% of r²SCAN+rVV10's value. RPBE, without dispersion, has the same sign as r²SCAN+rVV10."}, {"quantity": "reaction energy", "definition": "The energy of the path's end less that of the reactants apart. It's negative where the step releases energy. The product is the minimum in which this path ends, and may not be the lowest.", "eV": {"r²SCAN+rVV10": -1.79, "HSE06-D3(BJ)": -1.92, "rev-vdW-DF2": -1.44, "RPBE": -0.7}, "agreement": "The slab's 3 methods with dispersion agree on the sign, and span 0.48 eV, or 27% of r²SCAN+rVV10's value. RPBE, without dispersion, has the same sign as r²SCAN+rVV10."}, {"quantity": "reaction energy to the lowest product found", "definition": "The same equation's energy, to the lowest product of a separate search over sites and conformers, which a learned potential proposed and DFT relaxed. No path to that product was calculated. This case's series take this value. Its route or site, before it relaxed: the two halves go to the two atoms of one dimer. In it Ge11 is bonded to C146, Ge23, Ge27 and Ge12; Ge12 is bonded to Ge28, Ge24, Ge11 and Sb145; Sb145 is bonded to C150, C154 and Ge12; C146 is bonded to H149, H148, H147 and Ge11.", "eV": {"r²SCAN+rVV10": -2.33, "HSE06-D3(BJ)": -2.51, "rev-vdW-DF2": -1.91, "RPBE": -1.08}, "agreement": "The slab's 3 methods with dispersion agree on the sign, and span 0.60 eV, or 26% of r²SCAN+rVV10's value. RPBE, without dispersion, has the same sign as r²SCAN+rVV10."}], "rate_constants": {"about": "log₁₀ of rates in s⁻¹ over one saddle at one site, by harmonic transition-state theory. Each takes its method's energies, and r²SCAN+rVV10's quantum vibrations of the atoms that the zero-point terms cover, with those under 50 cm⁻¹ raised to that. The spread is that of the methods with dispersion. It isn't the whole error, since tunnelling, other paths, anharmonic motion and the other atoms' entropy are left out. None is given where a barrier is too low for the theory, or from a molecule that the method binds by under 3kT. They haven't been checked against measurements, and aren't rates of growth or etching.", "tables": [{"of": "From the path's start over the saddle. The molecule can desorb instead, so this doesn't rank gases by how readily they react.", "rates": [{"celsius": 300, "log10_per_second": {"r²SCAN+rVV10": 2.4, "HSE06-D3(BJ)": 2.0, "rev-vdW-DF2": 3.6, "RPBE": 1.0}, "spread_in_decades": 1.6}, {"celsius": 400, "log10_per_second": {"r²SCAN+rVV10": 3.9, "HSE06-D3(BJ)": 3.5, "rev-vdW-DF2": 4.9, "RPBE": 2.7}, "spread_in_decades": 1.4}, {"celsius": 500, "log10_per_second": {"r²SCAN+rVV10": 4.9, "HSE06-D3(BJ)": 4.6, "rev-vdW-DF2": 5.8, "RPBE": 3.9}, "spread_in_decades": 1.2}]}, {"of": "Backwards from the path's end over the saddle.", "rates": [{"celsius": 300, "log10_per_second": {"r²SCAN+rVV10": 0.0, "HSE06-D3(BJ)": 0.7, "rev-vdW-DF2": 1.7, "RPBE": -0.8}, "spread_in_decades": 1.7}, {"celsius": 400, "log10_per_second": {"r²SCAN+rVV10": 1.9, "HSE06-D3(BJ)": 2.5, "rev-vdW-DF2": 3.3, "RPBE": 1.2}, "spread_in_decades": 1.4}, {"celsius": 500, "log10_per_second": {"r²SCAN+rVV10": 3.3, "HSE06-D3(BJ)": 3.8, "rev-vdW-DF2": 4.5, "RPBE": 2.7}, "spread_in_decades": 1.2}]}]}, "states": {"about": "All of these are r²SCAN+rVV10's, unless a key names another method. An atom's number is its place in the cell, and a bonded neighbour is any atom within about 1.3 times the sum of the covalent radii, which at a saddle can be a mere contact. Energies count from the surface before the step, with any arriving gas far away. An imaginary wavenumber is from DFT's curvature along a direction that the optimiser's model gave, so its size is a lower limit. Stiff vibrations are the harmonic ones above 1300 cm⁻¹, of the atoms around the reacting bonds alone. Bader's charges are left out where their basins were doubtful, and on a slab with covalent bonds between like atoms, where their signs can mislead. Löwdin's are on another scale, and are too positive by the electrons that their orbitals miss, as their mean shows. A slab's gap and edges are those of the whole thin slab at its k-points, surface states and underside included, so they aren't the material's own. Those points omit Γ, so they can overstate even the slab's gap, and serve only to compare states. Where a molecule has no bound empty level, its LUMO is a state of its box. The dipole is the whole cell's, and is positive where its positive end is on top.", "in_order": [{"state": "the surface before the step", "is": "a minimum", "bonded_neighbours_Å": {"Ge10": "Ge22 2.53, Ge9 2.53, Ge26 2.53", "Ge11": "Ge27 2.44, Ge23 2.44, Ge12 2.53"}, "loewdin_charges_e": {"Ge10": -0.09, "Ge11": 0.2, "mean of all atoms": 0.03}, "gap_eV": {"r²SCAN+rVV10": 0.72, "HSE06-D3(BJ)": 1.07}, "band_edges_from_the_vacuum_eV": {"r²SCAN+rVV10": {"highest_filled": -5.14, "lowest_empty": -4.41}, "HSE06-D3(BJ)": {"highest_filled": -5.23, "lowest_empty": -4.15}}, "dipole_e_Å": -0.1}, {"state": "the arriving gas", "is": "a molecule of SbC₃H₉", "lengths_Å": {"Sb145–C146": 2.16}, "stiff_vibrations_per_cm": [1452, 1459, 3038, 3130, 3134], "bonded_neighbours_Å": {"Sb145": "C154 2.16, C150 2.16, C146 2.16", "C146": "H149 1.09, H147 1.09, H148 1.09, Sb145 2.16"}, "loewdin_charges_e": {"Sb145": 0.75, "C146": -0.71, "mean of all atoms": 0.03}, "homo_lumo_gap_eV": {"r²SCAN+rVV10": 5.38, "HSE06-D3(BJ)": 5.57}}, {"state": "the path's start", "is": "a minimum", "energy_eV": -1.5, "lengths_Å": {"Sb145–Ge10": 4.59, "C146–Ge11": 4.07, "Sb145–C146": 2.13}, "stiff_vibrations_per_cm": [1445, 1451, 3047, 3148, 3154], "bonded_neighbours_Å": {"Ge10": "Ge9 2.52, Ge22 2.53, Ge26 2.53", "Ge11": "Ge27 2.47, Ge23 2.47, Ge12 2.60, Sb145 2.66", "Sb145": "C154 2.13, C150 2.13, C146 2.13, Ge11 2.66", "C146": "H147 1.09, H149 1.09, H148 1.09, Sb145 2.13"}, "loewdin_charges_e": {"Ge10": -0.17, "Ge11": -0.05, "Sb145": 1.16, "C146": -0.71, "mean of all atoms": 0.03}, "gap_eV": {"r²SCAN+rVV10": 0.72, "HSE06-D3(BJ)": 1.07}, "dipole_e_Å": 0.69, "other_bonds_since_the_reactants": "Ge11–Sb145 formed"}, {"state": "the saddle", "is": "a saddle", "energy_eV": -0.35, "lengths_Å": {"Sb145–Ge10": 3.03, "C146–Ge11": 2.45, "Sb145–C146": 2.42}, "angles_deg": {"C146–Sb145–Ge10": 177, "Sb145–C146–Ge11": 78}, "imaginary_wavenumber_per_cm": 176, "stiff_vibrations_per_cm": [1421, 1441, 3019, 3092, 3144], "bonded_neighbours_Å": {"Ge10": "Ge26 2.51, Ge22 2.51, Ge9 2.54, Sb145 3.03", "Ge11": "C146 2.45, Ge23 2.48, Ge27 2.48, Ge12 2.60, Sb145 3.07", "Sb145": "C150 2.16, C154 2.16, C146 2.42, Ge10 3.03, Ge11 3.07", "C146": "H147 1.09, H149 1.09, H148 1.09, Sb145 2.42, Ge11 2.45"}, "loewdin_charges_e": {"Ge10": -0.17, "Ge11": 0.22, "Sb145": 0.85, "C146": -0.7, "mean of all atoms": 0.03}, "gap_eV": {"r²SCAN+rVV10": 0.68, "HSE06-D3(BJ)": 1.03}, "dipole_e_Å": 0.29}, {"state": "the path's end", "is": "a minimum", "energy_eV": -1.79, "lengths_Å": {"Sb145–Ge10": 2.64, "C146–Ge11": 1.97, "Sb145–C146": 4.3}, "stiff_vibrations_per_cm": [1445, 1448, 3031, 3120, 3123], "bonded_neighbours_Å": {"Ge10": "Ge26 2.46, Ge22 2.46, Ge9 2.51, Sb145 2.64", "Ge11": "C146 1.97, Ge23 2.47, Ge27 2.47, Ge12 2.58", "Sb145": "C150 2.17, C154 2.17, Ge10 2.64", "C146": "H148 1.09, H149 1.09, H147 1.09, Ge11 1.97"}, "loewdin_charges_e": {"Ge10": -0.03, "Ge11": 0.27, "Sb145": 0.6, "C146": -0.68, "mean of all atoms": 0.03}, "gap_eV": {"r²SCAN+rVV10": 0.49, "HSE06-D3(BJ)": 0.8}, "dipole_e_Å": 0.24}]}, "structures": {"about": "Positions in Å of the reacting groups and the atoms that hold them, with the vacuum along +z. The slab is periodic in its plane, so two bonded atoms may be printed a cell apart. The minima and saddles are r²SCAN+rVV10's.", "the path's start": "Ge9 0.96 8.00 14.91; Ge10 3.35 8.00 15.72; Ge11 8.84 8.00 15.15; Ge12 11.36 8.00 15.79; Ge22 3.91 6.13 14.12; Ge23 8.11 5.89 14.09; Ge26 3.91 9.88 14.12; Ge27 8.11 10.11 14.09; Sb145 7.58 8.01 17.49; C146 8.83 8.01 19.21; H147 9.46 8.90 19.19; H148 8.21 8.02 20.10; H149 9.46 7.12 19.19; C150 6.29 6.35 17.90; H151 5.57 6.26 17.09; H152 6.89 5.45 17.96; H153 5.78 6.54 18.84; C154 6.30 9.67 17.89; H155 6.90 10.57 17.93; H156 5.56 9.74 17.09; H157 5.79 9.49 18.84", "the saddle": "Ge9 0.91 8.00 14.91; Ge10 3.34 8.00 15.64; Ge11 8.90 8.00 15.16; Ge12 11.43 8.00 15.76; Ge22 3.91 6.11 14.09; Ge23 8.12 5.89 14.12; Ge26 3.92 9.89 14.09; Ge27 8.12 10.11 14.12; Sb145 6.20 8.00 16.64; C146 8.43 7.99 17.57; H147 9.04 8.89 17.59; H148 7.86 7.97 18.50; H149 9.04 7.09 17.57; C150 5.82 6.33 17.96; H151 4.87 5.87 17.69; H152 6.62 5.60 17.84; H153 5.79 6.67 18.99; C154 5.83 9.64 17.99; H155 6.63 10.37 17.89; H156 4.88 10.11 17.71; H157 5.77 9.28 19.01", "the path's end": "Ge9 0.77 8.00 14.88; Ge10 3.24 8.00 15.32; Ge11 8.82 8.00 15.40; Ge12 11.37 8.00 15.80; Ge22 3.97 6.02 14.06; Ge23 8.16 5.96 14.17; Ge26 3.97 9.99 14.06; Ge27 8.15 10.04 14.17; Sb145 3.73 8.00 17.91; C146 7.97 8.00 17.18; H147 8.28 8.89 17.73; H148 6.88 8.00 17.09; H149 8.28 7.11 17.73; C150 2.33 6.39 18.29; H151 1.40 6.56 17.75; H152 2.77 5.44 17.97; H153 2.14 6.34 19.36; C154 2.27 9.56 18.30; H155 2.68 10.53 18.02; H156 1.35 9.37 17.74; H157 2.05 9.57 19.37"}, "run_times": ["relaxations with the learned potential PET-MAD and D3(BJ) (144 atoms): 27 s on 8 vCPUs (AMD EPYC).", "r²SCAN+rVV10 relaxation in our DFT code, with the learned potential PET-MAD choosing the steps, 10 runs (144 to 159 atoms): 70 to 1,423 s each on 16 vCPUs (AMD EPYC, Intel Xeon).", "r²SCAN+rVV10 single point in our DFT code, with a search for lower electronic states, 12 runs (144 to 157 atoms): 153 to 1,344 s each on 16 vCPUs (AMD EPYC, Intel Xeon, Intel Xeon 6975P-C).", "search for the step's paths with the learned potential PET-MAD and D3(BJ) (157 atoms): 3,791 s on 16 vCPUs (AMD EPYC).", "r²SCAN+rVV10 relaxation of a molecule in our DFT code, with the learned potential PET-MAD choosing the steps (13 atoms): 42 s on 8 vCPUs (AMD EPYC).", "r²SCAN+rVV10 single point of a molecule in our DFT code, with a search for lower electronic states (13 atoms): 45 s on 8 vCPUs (AMD EPYC).", "r²SCAN+rVV10 search for saddles and their ends in our DFT code, with the learned potential PET-MAD choosing the steps (157 atoms): 3,943 s on 16 vCPUs (AMD EPYC).", "rev-vdW-DF2 single point of a molecule in our DFT code, with a search for lower electronic states (13 atoms): 38 s on 8 vCPUs (Intel Xeon).", "RPBE single point of a molecule in our DFT code, with a search for lower electronic states (13 atoms): 15 s on 8 vCPUs (Intel Xeon).", "HSE06-D3(BJ) single point of a molecule in our DFT code, with a search for lower electronic states (13 atoms): 32 s on 8 vCPUs (Intel Xeon).", "rev-vdW-DF2 single point in our DFT code, with a search for lower electronic states, 2 runs (144 to 157 atoms): 159 to 323 s each on 16 vCPUs (AMD EPYC, Intel Xeon).", "RPBE single point in our DFT code, with a search for lower electronic states, 2 runs (144 to 157 atoms): 130 to 621 s each on 16 vCPUs (AMD EPYC, Intel Xeon).", "HSE06-D3(BJ) single point in our DFT code, with a search for lower electronic states (144 atoms): 44 s on one H200.", "rev-vdW-DF2 single points on 3 structures in our DFT code, with a search for lower electronic states (157 atoms): 650 s on 16 vCPUs (AMD EPYC).", "RPBE single points on 3 structures in our DFT code, with a search for lower electronic states (157 atoms): 687 s on 16 vCPUs (AMD EPYC).", "HSE06-D3(BJ) single points on 3 structures in our DFT code, with a search for lower electronic states (157 atoms): 128 s on one H100.", "r²SCAN+rVV10 force constants by finite differences in our DFT code, 4 runs (144 to 157 atoms): 1,836 to 6,004 s each on 16 vCPUs (AMD EPYC, Intel Xeon).", "r²SCAN+rVV10 force constants by finite differences in our DFT code (13 atoms): 210 s on 8 vCPUs (Intel Xeon).", "search for the lowest product with the learned potential PET-MAD and D3(BJ) (157 atoms): 891 s on 16 vCPUs (AMD EPYC).", "HSE06-D3(BJ) single point in our DFT code, with a search for lower electronic states (157 atoms): 43 s on one H100."]}